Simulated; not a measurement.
{"formula": "Cu2Au4Ge", "space_group": "Cmmm", "property": "Bader charges", "method": {"name": "r²SCAN, with Bader's analysis of the density", "program": "our DFT code", "known_error": "In our tests on over 100 crystals, our DFT code's and VASP's mean charges of an element differed by 0.01 e in the median, and by about 0.3 e at most, in perchlorates, where our DFT code's match a calculation with all the electrons."}, "notes": ["Sites are numbered by element in the order of the structure's list, and are given only where an element's atoms differ by 0.05 e or more.", "A Bader charge is not an oxidation state: in a salt it's usually smaller, and in an alloy it also counts how the atoms share the space.", "Our own script averages the atoms' charges, and gives any maximum of the density on a bond between two like atoms of a non-metal or metalloid to those atoms.", "Electrons between the atoms, as in an electride, count as an atom's unless the density has a maximum there.", "The values leave out spin–orbit coupling."], "structure": {"cell": {"a": 7.376, "b": 7.49, "c": 4.179}, "sites": [["Cu", "4g", 0.3124, 0, 0], ["Au", "4f", 0.25, 0.25, 0.5], ["Au", "4i", 0, 0.1823, 0], ["Ge", "2c", 0.5, 0, 0.5]], "relaxed_in": "r²SCAN", "starting_structure": "a calculated one from the Alexandria database"}, "values": {"mean_charges_e": {"Cu": 0.3, "Au": -0.23, "Ge": 0.31}, "charges_of_unlike_sites_e": {"Au1": -0.26, "Au2": -0.2}, "mean_basin_volumes_Å3": {"Cu": 11.3, "Au": 19.8, "Ge": 13.7}}, "ground_state": {"method": "r²SCAN", "program": "our DFT code", "energy_above_hull_meV_per_atom": 95, "magnetic_order": "none"}, "run_times": {"this_property": ["Our DFT code, r²SCAN single point with Bader charges (7 atoms, 800 k-points): 26 s on 4 vCPUs (AMD EPYC)."]}}